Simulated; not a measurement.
{"capacitor": "A film of polar (Pca2₁) Hf₀.₅Zr₀.₅O₂ (001), 8 cation planes thick, at the polar bulk's lattice, between N-ended NbN(111) electrodes", "model": "It's a periodic stack at 0 K, which starts as one domain with abrupt, coherent interfaces, though the search may move their outermost anions. One slab of the electrode joins the film's top to the next image's bottom, which shorts the capacitor. The cell's area is 79.2 Å², each plane has 6 of the film's cations, and the electrodes are strained onto it. The alloy is one ordered arrangement, with the same composition in every layer, so its gap can differ from a random alloy's. Unless a change is named, the film starts stoichiometric, with each face ending in half of a plane of O, one for each outermost cation. Polarisation is counted from the cubic fluorite's, with every O kept between its two planes of cations.", "method": "Plane-wave PAW DFT in VASP 6.6.1 at 520 eV, with 2 irreducible k-points, Gaussian smearing of 0.15 eV and no spin. For each face the learned potential PET-MAD proposed structures, from a basin-hopping search of the registry and the outermost atoms' places, at one orientation of the electrode. Where it found several low ones, they were ranked by three DFT steps each, in a film of 6 cation planes whose middle was held as in the bulk. The whole stack's atoms and its third cell vector were then relaxed in r²SCAN+rVV10, with PET-MAD proposing the steps. Every other method is a single point on that structure. A barrier is the distance from the Fermi level to the film's band edge, extrapolated to its outermost cations along the straight line of the electrostatic potential at its middle's atoms, whose slope is the field. In a polar (001) fluorite that line is fitted with a tail from each face, which falls to 31% a plane, so its field is the one that the middle would have without the faces' distortions. r²SCAN+rVV10's edges are those of a crystal that repeats the film's middle, on a Γ-centred mesh and without spin–orbit coupling. Each other method's edges are those, moved by its difference from r²SCAN+rVV10 in the bulk. r²SCAN+rVV10, PBEsol, LDA and RPBE, whose gaps are too small, are each self-consistent in the whole stack, as is TASK, whose gap is wider. The values with HSE06's edges keep r²SCAN+rVV10's potential and Fermi level in the stack. The polarisation is the Berry phase of the crystal that repeats the middle, and the displacement field adds the electrons' response to the film's field, by PBEsol's optical permittivity. A layer's offset is null where it lacks a fifth or more of the bulk's anions. A contact is a pair within 1.2 times the sum of its covalent radii, and isn't a bond where anions lie between two metals.", "known_errors": "These ideal interfaces miss our marks against measured ones, which are rough, oxidised and full of defects. Our 52 barriers with HSE06's edges are a mean of 0.6 eV (28%) off, counting three that we couldn't calculate as wholly wrong, and their changes between electrodes 0.47 eV (94%), with 71% of signs right. In GaN the Fermi level always came out too near the valence band, by up to 1.2 eV. In our own tests, HSE06 in the whole stack differed from its edges alone by a mean of 0.15 eV, and by up to 0.7 (25%). An electrode twice as thick moved two stacks' barriers by up to 0.07 eV (3%), and Quantum ESPRESSO matched VASP's PBEsol barriers to a mean of 0.01 eV (under 1%). The barriers' changes on switching also miss our mark. Eight are a mean of 0.7 eV (130%) from measured ones, which is worse than guessing no change. SrRuO₃'s screening length on BaTiO₃ is 2.1 and 3.4 times two measured ones. An electrode twice as thick moved two stacks' changes by 0.05 eV (14 and 10%). Faces of nearly the same energy can have very different barriers, and the search can miss a lower one. Between HfO₂, Hf₀.₅Zr₀.₅O₂ and ZrO₂ on one electrode, beyond the usual shift between those films, 30% of the barriers differed by over 0.25 eV (14% of their mean), and the worst by 2.5 eV, which can reverse the change on switching. So such a difference may come from the face that was found, and not from the film or electrode.", "numerical_checks": "The relaxation took 10 DFT points, and left a largest force of 0.027 eV/Å. With the faces' tails fitted, r²SCAN+rVV10's voltage across the film, as the top's barrier less the bottom's, is 1.79 V, where a plain line gives 1.42. A single point with spin ended with no moment over 0.05 µB. A finer k-mesh moves PBEsol's barriers by up to 0.009 eV (0.2% of its gap), and the voltage across the film from 1.650 to 1.648 V (by 0%).", "the_film's_bulk": {"lattice": "stress-free", "atoms_in_its_cell": 12, "that_cell's_r²SCAN+rVV10_edges_A": [5.245, 5.035, 5.057], "angles_deg": [90.0, 90.0, 90.0], "gaps_eV": {"r²SCAN+rVV10": 4.59, "PBEsol": 4.03, "LDA": 3.97, "RPBE": 4.14, "TASK": 5.33, "HSE06": 5.75}, "the_polar_phase's_r²SCAN+rVV10_polarisation_across_the_film_uC_per_cm2": 54.7, "its_PBEsol_optical_permittivity": 5.22}, "the_electrodes": {"crystal": "rock-salt NbN", "face": "N-ended NbN(111)", "r²SCAN+rVV10_bulk_a_b_c_A": [4.403, 4.403, 4.403], "principal_strains_to_fit_the_film_percent": [-2.7, -3.0], "atomic_planes": 7, "atoms_in_its_first_plane": {"N": 10}}, "on_switching": {"about": "The downward state is the upward one inverted. Each polarity has its own lowest interfaces, so these include any change in their bonding or registry, which a real electrode may not follow. The effective screening length is ε₀ times the barrier's change over the displacement field's, and is negative where that bonding outweighs the imperfect screening.", "either_electrode": {"electron_barrier_with_the_polarisation_pointing_away_less_towards_it_eV": {"r²SCAN+rVV10": -1.79, "PBEsol": -1.65, "LDA": -1.63, "RPBE": -1.67, "TASK": -1.93, "the_methods_agree_in_sign": "yes", "PBEsol_on_a_finer_k-mesh": -1.65}, "r²SCAN+rVV10_effective_screening_length_A": -0.104}}, "polarised_upwards": {"outcome": "It stays polar, with 130% of the bulk's polarisation across its middle.", "between_the_outermost_cation_planes_A": 17.48, "barriers_at_the_bottom_and_top_eV": {"HSE06's edges on r²SCAN+rVV10's line-up": {"for_electrons": [2.38, 4.17], "for_holes": [3.47, 1.68]}, "r²SCAN+rVV10": {"for_electrons": [1.96, 3.75], "for_holes": [2.73, 0.94]}, "PBEsol": {"for_electrons": [1.73, 3.38], "for_holes": [2.4, 0.75]}, "LDA": {"for_electrons": [1.69, 3.32], "for_holes": [2.38, 0.75]}, "RPBE": {"for_electrons": [1.79, 3.45], "for_holes": [2.45, 0.78]}, "TASK": {"for_electrons": [2.33, 4.26], "for_holes": [3.09, 1.16]}, "PBEsol_on_a_finer_k-mesh": {"for_electrons": [1.74, 3.39], "for_holes": [2.39, 0.74]}}, "upward_field_in_the_film_MV_per_cm": {"r²SCAN+rVV10": 10.2, "PBEsol": 9.4, "LDA": 9.3, "RPBE": 9.5, "TASK": 11.0}, "r²SCAN+rVV10_in_the_middle": {"upward_polarisation_of_its_structure_at_no_field_uC_per_cm2": 71.1, "upward_displacement_field_uC_per_cm2": 75.8, "strain_across_the_film_percent": -0.9}, "r²SCAN+rVV10_cation_planes_from_the_bottom": {"height_A": [0.0, 2.65, 5.17, 7.69, 10.2, 12.69, 15.14, 17.48], "cations'_offset_above_their_layer's_anions_A": [null, 0.41, 0.36, 0.37, 0.38, 0.39, 0.4, null], "that_offset_in_the_bulk_A": [0.29, 0.29, 0.29, 0.29, 0.29, 0.29, 0.29, 0.29], "states_at_the_Fermi_level_per_eV_and_cation": [0.0023, 9.2e-05, 6.1e-06, 1.7e-06, 1.4e-05, 0.00015, 0.0013, 0.029], "nearest_phase_of_each_pair_of_neighbouring_layers": ["polar upwards", "polar upwards", "polar upwards", "polar upwards", "polar upwards", "polar upwards, but distorted", "polar upwards, but distorted"], "cations'_mean_Bader_charge_e": [2.62, 2.66, 2.66, 2.66, 2.67, 2.67, 2.67, 2.6]}, "r²SCAN+rVV10_interfaces": {"bottom": {"outermost_cations_to_the_electrode's_first_plane_A": 3.71, "that_plane's_buckling_A": 0.25, "outermost_non-metals'_heights_beyond_those_cations_A": {"O": [1.17, 1.2, 1.23, 1.27, 1.33, 1.35]}, "contacts_from_the_film_to_the_electrode": [{"pair": "O–Nb", "per_nm2": 7.6, "shortest_and_mean_A": [1.99, 2.1]}, {"pair": "Zr–Nb", "per_nm2": 6.3, "shortest_and_mean_A": [3.18, 3.65]}, {"pair": "Hf–Nb", "per_nm2": 6.3, "shortest_and_mean_A": [3.57, 3.78]}], "the_film_is_reconstructed_here": "Its atoms under the outermost cations lie up to 1.3 Å from the bulk's sites.", "Bader_charge_of_the_electrode's_nearer_half_e_per_nm2": 2.41, "outermost_non-metals'_mean_Bader_charges_e": {"O": -1.3}, "search": "PET-MAD relaxed 192 structures, and DFT tried 4. In J/m² over the chosen one they had 0.01, 0.00, 0.06, 0.00 in r²SCAN+rVV10, roughly, and -0.07, -0.07, -0.00, 0.00 on PET-MAD."}, "top": {"outermost_cations_to_the_electrode's_first_plane_A": 2.05, "that_plane's_buckling_A": 0.38, "outermost_non-metals'_heights_beyond_those_cations_A": {"O": [-0.23, -0.18, -0.16, -0.08, 0.26, 0.47]}, "contacts_from_the_film_to_the_electrode": [{"pair": "O–Nb", "per_nm2": 2.5, "shortest_and_mean_A": [2.14, 2.15]}, {"pair": "Hf–N", "per_nm2": 7.6, "shortest_and_mean_A": [2.21, 2.56]}, {"pair": "Zr–N", "per_nm2": 7.6, "shortest_and_mean_A": [2.22, 2.5]}, {"pair": "Zr–Nb", "per_nm2": 11.4, "shortest_and_mean_A": [3.07, 3.57]}, {"pair": "Hf–Nb", "per_nm2": 12.6, "shortest_and_mean_A": [3.28, 3.6]}], "the_film_is_reconstructed_here": "Its atoms under the outermost cations lie up to 0.7 Å from the bulk's sites.", "Bader_charge_of_the_electrode's_nearer_half_e_per_nm2": -2.98, "outermost_non-metals'_mean_Bader_charges_e": {"O": -1.26}, "search": "PET-MAD relaxed 192 structures, and DFT tried 4. In J/m² over the chosen one they had 0.54, 0.15, 0.00, 0.07 in r²SCAN+rVV10, roughly, and -0.23, -0.04, 0.00, 0.01 on PET-MAD."}}, "r²SCAN+rVV10_structure": {"formula": "O96Hf24Zr24N40Nb30", "cell_A": [[5.245, 0.0, 0.0], [0.005, 15.105, 0.0], [0.6, -6.498, 30.681]], "only_these_atoms_are_printed": "those from 0.7 Å inside the outermost cations' planes to 3.7 Å outside", "atoms_x_y_z_A": "N 0.23 14.37 -3.70; N 0.17 5.18 -3.63; N 2.83 3.73 -3.59; N 2.88 6.76 -3.57; Nb 2.00 14.58 -2.86; Nb 2.22 8.40 -2.84; Nb 4.62 3.42 -2.81; O 1.06 0.59 -1.35; O 3.71 2.07 -1.33; O 3.20 14.01 -1.27; O 3.63 8.73 -1.23; O 0.56 3.81 -1.20; O 1.14 8.35 -1.17; O 1.05 11.37 -0.40; Hf 4.51 0.31 -0.29; Zr 1.91 2.25 -0.29; Hf 5.20 9.70 -0.10; Zr 2.63 12.55 0.07; Zr 2.59 7.68 0.24; Hf 5.23 4.92 0.36; O 3.41 5.86 0.38; O 2.16 1.89 17.26; O 4.75 0.74 17.30; O 2.15 6.96 17.32; O 2.12 11.99 17.40; Hf 0.21 7.51 17.41; Hf 0.25 2.53 17.45; Zr 2.77 5.09 17.47; Zr 2.75 10.13 17.49; Zr 2.86 0.08 17.51; Hf 0.27 12.70 17.57; O 4.80 5.63 17.75; O 4.62 10.91 17.95; N 1.36 4.75 19.29; N 3.78 3.39 19.34; N 0.90 13.83 19.47; N 0.78 7.86 19.52; N 3.44 6.41 19.57; N 3.41 9.30 19.57; N 0.95 1.95 19.57; N 3.41 0.32 19.64; N 3.52 12.49 19.68; N 1.13 10.88 19.68; Nb 4.76 5.00 19.81; Nb 4.46 10.89 20.09; Nb 2.13 3.31 20.50; Nb 1.70 9.21 20.66; Nb 4.46 14.07 20.69; Nb 1.57 0.36 20.71; Nb 4.49 1.79 20.72; Nb 1.83 12.43 20.75; Nb 4.32 7.79 20.76; Nb 1.86 6.34 20.77"}}, "notes_on_the_results": {"doubts": ["In this stack, the bottom electrode's plane 2, counted from the film, rearranged, with atoms 0.9 Å (rms) from its crystal's sites."]}, "run_times": ["r²SCAN+rVV10 relaxation of the film's bulk crystal in VASP (12 atoms): 974 s on 32 vCPUs (AMD EPYC).", "r²SCAN+rVV10, PBEsol, LDA, RPBE, TASK band edges of the film's bulk crystal in VASP (12 atoms): 110 s on 32 vCPUs (AMD EPYC).", "HSE06 band edges of the film's bulk crystal in VASP (12 atoms): 2,856 s on 32 vCPUs (AMD EPYC).", "r²SCAN+rVV10 Berry phases and PBEsol optical permittivity of the film's bulk crystal in VASP (12 atoms): 1,084 s on 32 vCPUs (AMD EPYC).", "r²SCAN+rVV10 relaxation of an electrode's bulk crystal in VASP (8 atoms): 891 s on 16 vCPUs (AMD EPYC).", "search for an interface's structure with the learned potential PET-MAD, 2 runs (142 atoms): 700 to 715 s each on 32 vCPUs (AMD EPYC).", "first relaxation of a capacitor with the learned potential PET-MAD, 8 runs (178 to 214 atoms): 23 to 44 s each on 8 vCPUs (AMD EPYC, Intel Xeon).", "r²SCAN+rVV10 relaxation of a capacitor in VASP, with steps from PET-MAD, 9 runs (178 to 214 atoms): 2,135 to 6,426 s each on 32 vCPUs (AMD EPYC, Intel Xeon).", "r²SCAN+rVV10 single point of a capacitor in VASP, with Bader charges by critic2 (214 atoms): 1,426 s on 32 vCPUs (Intel Xeon).", "PBEsol, LDA, RPBE single points of a capacitor in VASP (214 atoms): 2,443 s on 32 vCPUs (Intel Xeon).", "PBEsol single point of a capacitor in VASP (214 atoms): 2,181 s on 32 vCPUs (AMD EPYC).", "r²SCAN+rVV10 single point of a capacitor with spin in VASP (214 atoms): 3,304 s on 32 vCPUs (AMD EPYC).", "TASK single point of a capacitor in VASP (214 atoms): 1,865 s on 32 vCPUs (AMD EPYC).", "r²SCAN+rVV10 band edges and Berry phase of a crystal that repeats the film's middle in VASP (12 atoms): 94 s on 32 vCPUs (AMD EPYC)."]}